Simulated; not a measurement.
{"formula": "Rb2LiNpS4", "space_group": "P2/m", "property": "orbital make-up of the electronic states", "method": {"name": "r²SCAN+rVV10, with Löwdin's projections of the states", "program": "our DFT code", "known_error": "In our tests on 61 crystals, our DFT code and VASP agreed within 0.05 eV on a centre and 1 point on a share nine times in ten, but another choice of orbitals often changes a share by 10 to 60% of itself, and typically moves a centre by 0.1 eV, or by 0.3 for an early metal's d and 0.7 for a metal's p."}, "notes": ["Our DFT code projects the states on free atoms' orbitals, made orthogonal by Löwdin's method, and our own script averages over energy, so counts and shares are approximate.", "A shell's centre is the mean energy of the middle 80% of its filled states, over all its element's atoms, and its marks are the means around their 10% and 90% points. Its count includes its share of the bonds, so a formally empty shell has one too.", "Energies are from the valence-band top, and states are counted down to −12 eV, or −17 for Rb 4p, Np 6d and S 3p. A shell may have gaps between its marks, so its centre is a mean and needn't be a level. Weight in a distant band can pull a mark far out, and the centre too.", "In reality the 5f states of Np are much changed by spin–orbit coupling and by correlation, which are left out, so their figures are only a rough guide.", "The shares of the highest filled and the lowest empty state are means over any states that are degenerate with them. Those within 0.3 eV can differ, since a flatter band nearby can outweigh that state.", "The rest of the states lies in shells that aren't named, such as most elements' outer s, or in no orbital, as between the atoms. Most metals' empty p shells aren't projected on, so their neighbours' counts and shares take in part of that weight.", "The d shell of Np is wide enough to take in part of the neighbours' states, so its weight in the filled states can be too high.", "These states are calculated without spin–orbit coupling, which would split Rb 4p.", "The remaining notes are on the crystal's structure and ground state.", "A partly filled 5f shell has several states in r²SCAN, and a calculation can end in one that is up to 0.1 eV per atom above the lowest, with another gap and another ranking of the magnetic orders.", "The ground state's moments on neptunium are the spins alone, without the orbital moments that spin–orbit coupling brings. The real moments on neptunium, and their order, may be quite different, or they may vanish.", "r²SCAN puts the filled 5f levels of neptunium too high and the empty ones too low, so the real gap may be much wider than r²SCAN's.", "With spin–orbit coupling a gap in r²SCAN+rVV10 is usually too narrow, so it needn't be nearer the real one than the gap without.", "r²SCAN+rVV10 can choose the wrong magnetic order, or give one to a crystal that really has none."], "structure": {"cell": {"a": 6.665, "b": 4.093, "c": 7.873, "beta": 106.92}, "sites": [["Rb", "1a", 0, 0, 0], ["Rb", "1e", 0.5, 0.5, 0], ["Li", "1f", 0, 0.5, 0.5], ["Np", "1g", 0.5, 0, 0.5], ["S", "2m", 0.2539, 0, 0.6873], ["S", "2n", 0.2744, 0.5, 0.311]], "relaxed_in": "r²SCAN+rVV10", "starting_structure": "a calculated one from the Alexandria database"}, "values": {"filled_shells": {"Rb 4p": {"electrons_per_atom": 6.0, "centre_eV": -10.83, "lower_mark_eV": -11.7, "upper_mark_eV": -10.3}, "Np 6d": {"electrons_per_atom": 2.6, "centre_eV": null, "lower_mark_eV": null, "upper_mark_eV": -1.7}, "Np 5f": {"electrons_per_atom": 3.9, "centre_eV": -1.13, "lower_mark_eV": -2.0, "upper_mark_eV": -0.4}, "S 3p": {"electrons_per_atom": 4.7, "centre_eV": -1.87, "lower_mark_eV": -3.0, "upper_mark_eV": -0.8}}, "shares_within_0.3_eV_of_the_valence_band_top_percent": {"Np 5f": 66, "S 3p": 29, "Np 6d": 2, "the rest": 2}, "shares_within_0.3_eV_of_the_conduction_band_bottom_percent": {"Np 5f": 74, "S 3p": 22, "Np 6d": 1, "the rest": 3}, "shares_of_the_highest_filled_state_percent": {"Np 5f": 75, "S 3p": 24, "the rest": 1}, "shares_of_the_lowest_empty_state_percent": {"Np 5f": 78, "S 3p": 17, "the rest": 4}}, "ground_state": {"method": "r²SCAN+rVV10", "program": "our DFT code", "energy_above_hull_meV_per_atom": 99, "magnetic_order": "antiferromagnetic"}, "notes_on_the_results": {"notes": ["Part of Np 6d lies far down, among the s bands, which pull its lower mark down to −12.0 eV, and can pull its centre too, which comes out at −4.25 eV, so neither is given as a value.", "The highest energy at which Rb 4p holds most of the states is −9.95 eV, and the next band begins 6.40 eV above that."]}, "run_times": {"this_property": ["Our DFT code, r²SCAN+rVV10 single point with density of states (16 atoms, 84 k-points, 560-point k-mesh for the density of states, spin-polarised): 2.0 min on 16 vCPUs (Intel Xeon)."]}}